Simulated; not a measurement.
{"formula": "SrTiO3", "space_group": "Imma", "property": "point defect", "of": {"defect": "O vacancy", "site": ["O", "8g", 0.25, 0.5115, 0.25]}, "method": {"name": "DD-RSH-CAM supercell at one k-point, with the atoms held where r²SCAN left them after a search in PBEsol, and corrected for its size", "program": "VASP 6.6.1, with our DFT code for the band gap and the permittivities, and pydefect 0.10.1 for the correction", "known_error": "Seven anion vacancies' levels were 0.2 eV from measured ones on average."}, "notes": ["A shallow level's depth isn't the hybrid's own, since the model takes its mass and permittivity from the study in r²SCAN.", "The remaining notes are on the crystal's structure and ground state.", "The gap in r²SCAN is typically 20 to 30% too narrow, by our tests."], "caution": "Some of these results are doubtful; see the notes after them.", "structure": {"cell": {"a": 5.522, "b": 7.805, "c": 5.53}, "sites": [["Sr", "4e", 0, 0.25, 0.5003], ["Ti", "4a", 0, 0, 0], ["O", "4e", 0, 0.25, 0.0228], ["O", "8g", 0.25, 0.5115, 0.25]], "relaxed_in": "r²SCAN", "starting_structure": "a calculated one from the Open Quantum Materials Database"}, "values": {"host_band_gap_eV": 4.31, "stable_charges": [2, 1, 0], "further_charges_may_be_stable": true, "transition_levels": [{"charges": "+2/+1", "above_valence_band_eV": 4.31, "below_conduction_band_eV": 0.0, "kind": "shallow donor"}, {"charges": "+1/0", "above_valence_band_eV": 4.31, "below_conduction_band_eV": 0.0, "kind": "shallow donor"}]}, "ground_state": {"method": "r²SCAN", "program": "our DFT code", "energy_above_hull_meV_per_atom": 0, "magnetic_order": "none"}, "notes_on_the_results": {"notes": ["By its imaginary polar vibration the perfect crystal would distort at 0 K, and these numbers are for the undistorted form.", "Charges from +2 to 0 were calculated, in a supercell of 60 atoms whose images lie 9.6 Å apart. There, at one mean-value k-point, away from Γ, VASP relaxed seven defect structures with PBEsol, and then, with r²SCAN, the best at each charge that the defect held. A relaxation stops, often at its first step in the second functional, once it is predicted to gain under 4 meV more in the first or 8 meV in the second, and that gain is counted. One that runs out of steps may have up to 50 meV left. The size correction (after Kumagai and Oba) uses a static permittivity taken as over 200. In our DFT code's perturbation theory with r²SCAN a polar vibration is imaginary, at 91i cm⁻¹, so the crystal has no static permittivity of its own, and that vibration is taken as real and very soft. Of two sites it is on the one that is lowest at a charge of +2, by 0.11 eV in PBEsol. Its other charges were started only there, and on another site its levels may differ.", "VASP then ran DD-RSH-CAM on two of the defect's structures and on the perfect cell, with the atoms held. Those are the states that were stable in r²SCAN or might become so, and the hybrid hasn't tested any other charge. The valence-band top is the perfect cell's highest level, moved by r²SCAN's step from its k-point to the true top, and the gap of 4.3 eV is DD-RSH-CAM's by our DFT code. DD-RSH-CAM's share of exact exchange falls from 100% at short range to 18% at long range, which is the inverse of the crystal's electronic permittivity, and is half way between at 0.3 Å. Where a band edge is made of d levels whose shell isn't full, DD-RSH-CAM's gap can be far too wide: by 1 to 3 eV in the monoxides from MnO to NiO (Liu et al., 2020, J. Phys.: Condens. Matter 32, 015502). In our tests it is 0.7 eV too wide in TiO₂, whose shell is empty, and in LiCoO₂, whose cobalt has no moment, it is 6.5 eV where HSE06 gives 4.2.", "As the Fermi level rises through the gap, the defect's charge goes from +2 to +1, then 0. (+2/+1) is shallow: no deeper state of its electron was found, and a hydrogen-like model with a calculated band mass of 0.85 free-electron masses binds it by under 0.01 eV. (+1/0) is shallow: no deeper state of its electron was found, and a hydrogen-like model with a calculated band mass of 0.85 free-electron masses binds it by under 0.01 eV. No negative state was found to be stable in the gap.", "Counting from the valence-band top, the study from r²SCAN's energies, in HSE06's gap of 3.4 eV, has (+2/+1) shallow, under 0.01 eV from the conduction-band bottom by a hydrogen-like model; (+1/0) shallow, under 0.01 eV from the conduction-band bottom by a hydrogen-like model.", "At a charge of +2, its 2 nearest Ti (at first 1.96 Å away) move about 0.15 Å outwards.", "In DD-RSH-CAM some of the charge is in a band at a charge of +1, so that state is left out.", "No run was made at a negative charge, since the search stops where PBEsol shows no level of the defect's own for more electrons, so such a state isn't ruled out.", "These further numbers aren't settled. A state at a charge of +1 isn't counted, since some of the charge is in a band. If it is counted, then by DD-RSH-CAM's own states, at +2 and +1, (+2/+1) lies 0.06 eV below the conduction-band bottom. The energy of so spread an electron depends on the cell. At its one k-point, the perfect crystal's lowest empty level lies 0.34 eV above the conduction-band bottom, and the electron gains up to 0.36 eV by exchange with itself.", "The remaining notes are on the crystal's structure and ground state.", "The crystal's relaxation began in space group Pnma with 20 atoms in the primitive cell, and ended within 0.03 Å of the higher symmetry of space group Imma."]}, "run_times": {"this_property": ["Our DFT code, r²SCAN DFPT permittivity and Born charges with their ground state (10 atoms, 5×5×5 k-mesh, further k-points of its own for the field's response): 9 s on 16 vCPUs (AMD EPYC).", "Our DFT code, RPA@r²SCAN dielectric matrix at one q-point with its ground state (10 atoms, 4 k-points, 1,070 empty bands, 150 eV screening cutoff): 7 s on 16 vCPUs (AMD EPYC).", "Our DFT code, DD-RSH-CAM single point (10 atoms, 4×4×4 k-mesh): 22 s on 16 vCPUs (Intel Xeon).", "Our DFT code, DD-RSH-CAM's screened stand-in single point with band energies (10 atoms, 4×4×4 k-mesh, bands at 4 k-points): 49 s on 16 vCPUs (Intel Xeon).", "Our DFT code, r²SCAN single point, 2 runs (10 atoms): 5 s (4×4×4 k-mesh) and 11 s (300 k-points) on 4 vCPUs (Intel Xeon).", "Our DFT code, HSE06 single point with band energies (10 atoms, 4×4×4 k-mesh, bands at 4 k-points): 26 s on 16 vCPUs (Intel Xeon).", "Our DFT code, r²SCAN single point with band energies (10 atoms, 6×6×6 k-mesh, bands at 4 k-points): 8 s on 4 vCPUs (Intel Xeon).", "Our DFT code, r²SCAN DFPT Γ-point phonons, permittivity and Born charges with their ground state (10 atoms, 5×5×5 k-mesh, further k-points of its own for the field's response): 18 s on 16 vCPUs (AMD EPYC).", "pydefect, finite-size charge corrections, 8 runs: 1 to 3 s each on 4 vCPUs, summing to 16 s.", "Its runs, timed or not, include those on the perfect crystal, and the semilocal search for the defect's structures."]}}